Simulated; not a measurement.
{"formula": "NbAsO4", "space_group": "Pna2_1", "property": "refractive index and optical absorption", "method": {"name": "r²SCAN by independent particles, moved to HSE06's gap, without excitons, local fields, phonons or spin–orbit coupling", "program": "dft", "known_error": "In our tests on 54 crystals with direct gaps over 1.2 eV, it missed the refractive index measured below the gap by 3% on average, while Abbe numbers were about a quarter too high, and absorption near the edge was often only half the measured."}, "notes": ["The onsets share the error of HSE06's gap. In our tests on 35 oxides of early transition metals to which it gave over 4 eV, HSE06's gap was always wider than the measured one, mostly an edge of absorption, by 1.0 eV on average.", "The remaining notes are on the crystal's structure and ground state.", "In a wide-gap oxide of Ti, V, Nb, Ta, Mo or W, the gap in r²SCAN is typically 0 to 15% below the measured edge of absorption, by our tests."], "values": {"refractive_index_at_long_wavelengths": 2.2, "electronic_permittivity": 4.83, "refractive_index_at_589_nm": 2.28, "refractive_index_at_589_nm_by_polarisation": {"along a": 2.33, "along b": 2.28, "along c": 2.22}, "birefringence_at_long_wavelengths": 0.109, "birefringence_at_589_nm": 0.116, "abbe_number": 21, "onset_of_direct_absorption_at_1_per_μm_eV": 4.26, "onset_above_band_gap_eV": 0.09, "onset_of_direct_absorption_at_10_per_μm_eV": 4.38, "direct_absorption_at_589_nm_per_μm": 0, "efficiency_of_an_ideal_solar_cell_0.5_μm_thick_by_direct_absorption_percent": 0.0}, "structure": {"cell": {"a": 5.477, "b": 4.931, "c": 11.917}, "sites": [["Nb", "4a", 0.1024, 0.0183, 0], ["As", "4a", 0.0766, 0.4097, 0.2519], ["O", "4a", 0.0895, 0.708, 0.4363], ["O", "4a", 0.1422, 0.2236, 0.5329], ["O", "4a", 0.1388, 0.8235, 0.8294], ["O", "4a", 0.1524, 0.1652, 0.1487]], "relaxed_in": "r²SCAN", "starting_structure": "a calculated one from the Materials Project"}, "ground_state": {"method": "r²SCAN", "program": "dft", "energy_above_hull_meV_per_atom": 32, "magnetic_order": "none"}, "notes_on_the_results": {"notes": ["Every transition is moved up by 0.90 eV, which makes the least direct gap 4.20 eV, as in HSE06. The band gap in HSE06 is 4.17 eV, and without phonons nothing is absorbed between the two.", "The transition across r²SCAN's least direct gap, at Γ, is weak: its Kane energy 2|p|²/m is 0.10 eV, as a mean over polarisations (0.04 along a, 0.00 along b and 0.27 along c). That is summed over the 2 transitions within about 0.03 eV of the lowest. The first transition at that point whose mean Kane energy is 1 eV or more lies 0.87 eV higher.", "The polarisations' onsets lie close together: their spread, from where one reaches 1 per μm to where all do, is 0.07 eV.", "Up to 11 eV, the mean ε₂, smoothed by 0.1 eV, has peaks of 7.6 at 5.6 eV and 6.8 at 6.6 eV.", "The remaining notes are on the crystal's structure and ground state.", "Another structure of this formula, one built by analogy with a form of BiNbO₄, in space group P-1, lies 13 meV per atom below the crystal."]}, "run_times": {"this_property": ["HSE06 single point with band energies (24 atoms, 18 k-points, bands at 8 k-points): 73 s on 16 vCPUs (Intel Xeon).", "r²SCAN single point with independent-particle optics (24 atoms, 60 k-points, 30-point k-mesh for the optics, 194 bands, k·p interpolation between the k-points): 86 s on 4 vCPUs (AMD EPYC).", "r²SCAN single point with independent-particle optics (24 atoms, 60 k-points, 1 k-point for the optics, 58 empty bands): 33 s on 4 vCPUs (AMD EPYC).", "Together these used 27 vCPU-minutes."]}}